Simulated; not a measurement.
{"material": "amorphous SiO₂/largely crystalline HfO₂ with an oxide layer of 50% Lu and 50% P", "family": "dipole layers between amorphous silica and largely crystalline hafnia", "design": {"dopant": "P", "codopant": "Lu", "share": 50}, "added_cations_1e14_per_cm2": {"Lu": 3.63, "P": 3.63}, "method": "Learned potentials made this structure. NEP89 quenched the two films, and PET-MAD relaxed them, and then, with every mass set to 25 u, melted the middle of the stack at 5000 K, held it at 3200 K for 4.5 ps, cooled it to 1400 K in 9 ps and then to 100 K, and relaxed it. r²SCAN at 500 eV (PAW, Γ point, dipole correction) then relaxed it for up to 12 steps, towards 0.12 eV/Å. Atoms tagged 0 stayed where the potentials put them, and those tagged 2 moved as one body. The undoped stacks' and crystalline oxides' values were calculated beforehand in the DFT code, with the same PAW files. A threshold shift is the vacuum step of a blank, which is the same stack with a layer of HfO₂, less this stack's. In trials with P alone, no chain of bonds joined the silica to the hafnia in 3 of 16 cells. The shift of such a cell is that of two separate faces with the oxide between them, and not of a bonded gate stack.", "check_against_measurements": "This method missed its check: for six elements, differences between mean shifts were 0.32 V off, where 0.25 was allowed and predicting no change gives 0.44. That supports a large change's direction, and not its size. The other quantities are unchecked. No measured shift was compared for Lu. No measured shift was compared for P.", "limits": "There is no silicon channel, gate metal or fixed charge, and the layer was put at the interface by hand. The potentials have no explicit long-range electrostatics. PET-MAD's energies favour large dipoles more than r²SCAN's do, so it probably exaggerates differences between layers. The slab's free faces can set its gap. The melt's height is fixed by an assumed volume for each oxide, which the added thickness mostly repeats.", "note": "This is one small glass. Its step scatters from glass to glass by 0.6 to 1.2 V, depending on the layer, so only the mean of many is a prediction. A state's shares are as the DFT code divides it among the atoms, and another division would give other shares.", "zero_of_the_shifts": "The blank only adds HfO₂ to HfO₂, which should shift nothing, yet its vacuum step lies 0.26 ± 0.05 V from that of the stack with no layer, for an unknown cause. So the zero of these shifts is unsure by about that much, and those from the blank were mostly more negative than the measured ones.", "threshold_shift_of_all_cells_V": {"mean": -0.295, "standard_error": 0.094, "cells": 126, "mean_from_the_stack_with_no_layer": -0.034}, "r2SCAN": {"vacuum_step_hafnia_less_silica_eV": -0.697, "slab_gap_eV": 4.083, "highest_filled_state_shares": {"O": 0.96, "Si": 0.0, "Hf": 0.04, "P": 0.0, "Lu": 0.0}, "lowest_empty_state_shares": {"O": 0.42, "Si": 0.0, "Hf": 0.57, "P": 0.0, "Lu": 0.0}, "threshold_shift_V": -0.765, "largest_force_left_eV_per_angstrom": 0.266, "dopants": {"Lu": {"effective_coordination_number": 5.31, "oxygen_bond_angstrom": 2.202, "share_of_its_oxygens_on_Si": 0.45, "share_of_its_oxygens_on_Hf": 0.45}, "P": {"effective_coordination_number": 3.95, "oxygen_bond_angstrom": 1.536, "share_of_its_oxygens_on_Si": 0.12, "share_of_its_oxygens_on_Hf": 0.62}}, "Si_O_Si_bridges": 43, "oxygens_on_one_Si": 10, "O_O_bonds": 0}, "structure_from_the_learned_potentials": {"cell_angstrom": [10.5, 10.5, 30.0], "elements": "O Si O O O O O O O O O O O Si Si Si O O Si Si O O O O Si Si O Si Si O Si O Si O O O O Si O Si Si O O O Si O O O O O Si O O O O O O O Si O Si O Si O O Si Si Si Si O O O Hf O O Hf Hf O O O O O O O O O O O O Hf O O O Hf O Hf O O O O O O Hf O Hf O O Hf Hf Hf O O Hf O O O Hf Hf O O O O Hf O Hf Hf O Hf O Hf O Hf O O Hf Hf O O O Hf O O O Hf P O P O O P O Lu O O O O Lu O O O Lu O P O Lu O O O", "tags": "011001110001000011001101111100011001001110000010100101100001111000110011111211222221112122211112112122211122112122221122112121221122211222111212111111111111111111111111", "positions_angstrom": [[9.02, 7.674, 6.197], [8.586, 7.156, 12.145], [3.329, 7.087, 10.766], [6.569, 7.898, 8.806], [5.704, 0.952, 7.848], [3.37, 8.788, 12.687], [7.34, 6.198, 12.334], [2.645, 1.902, 9.593], [7.184, 9.766, 6.259], [5.627, 4.313, 5.63], [6.888, 3.154, 7.515], [0.815, 4.052, 12.465], [9.786, 10.264, 6.156], [10.114, 6.482, 6.535], [3.222, 9.884, 6.477], [6.782, 3.162, 5.887], [2.2, 6.1, 16.188], [4.006, 2.735, 16.793], [4.653, 4.762, 6.896], [9.652, 3.538, 6.171], [5.643, 5.875, 10.443], [1.056, 5.924, 10.474], [3.261, 10.345, 8.029], [5.24, 2.758, 9.855], [5.892, 5.636, 12.022], [2.481, 6.116, 9.813], [2.017, 9.943, 10.394], [3.626, 6.797, 16.523], [9.175, 4.836, 8.793], [6.327, 1.685, 5.396], [5.993, 0.391, 6.324], [7.029, 10.075, 10.325], [3.03, 10.096, 11.695], [0.166, 2.249, 6.03], [3.303, 5.57, 6.472], [9.853, 6.143, 12.314], [5.41, 5.811, 7.862], [2.508, 6.942, 6.889], [4.457, 10.43, 10.975], [5.185, 2.652, 12.576], [7.736, 8.835, 9.551], [2.224, 7.022, 8.481], [3.272, 8.268, 6.396], [9.987, 6.098, 8.127], [8.67, 9.215, 6.687], [1.891, 0.118, 5.855], [8.525, 7.983, 10.745], [4.352, 3.371, 7.733], [6.191, 1.511, 12.03], [10.084, 5.055, 5.724], [0.534, 0.724, 6.559], [9.657, 4.326, 10.265], [1.067, 7.062, 6.177], [2.449, 0.626, 12.742], [5.902, 4.094, 12.484], [8.748, 9.251, 8.309], [8.274, 3.358, 5.315], [9.363, 3.619, 7.754], [5.638, 2.512, 8.321], [3.715, 2.95, 11.774], [5.993, 10.441, 11.564], [4.791, 6.492, 12.819], [0.118, 5.013, 11.386], [4.597, 10.316, 5.756], [0.81, 0.624, 8.188], [6.348, 6.304, 9.062], [3.62, 3.082, 10.12], [3.387, 7.171, 12.38], [2.168, 0.381, 9.078], [7.698, 5.417, 9.057], [6.096, 9.458, 12.806], [3.119, 4.592, 9.738], [7.719, 4.832, 16.58], [9.193, 1.352, 16.255], [7.399, 8.783, 20.897], [2.001, 0.818, 24.252], [1.971, 9.969, 20.577], [2.119, 3.886, 15.064], [3.75, 7.217, 24.684], [3.75, 10.024, 24.625], [7.249, 10.026, 24.632], [7.252, 1.967, 24.683], [3.751, 4.774, 24.63], [7.241, 0.845, 20.548], [4.987, 9.725, 18.458], [1.576, 4.59, 18.784], [8.991, 4.821, 22.676], [3.684, 10.072, 16.32], [9.0, 7.542, 22.868], [9.0, 0.82, 24.255], [5.499, 10.069, 22.671], [8.655, 8.061, 13.516], [5.094, 2.485, 19.511], [7.342, 2.464, 19.303], [0.207, 9.009, 20.941], [2.001, 6.069, 24.257], [9.62, 6.592, 19.753], [3.613, 0.962, 20.758], [8.99, 10.07, 22.67], [3.894, 5.936, 20.06], [7.249, 4.776, 24.638], [5.5, 4.82, 22.675], [5.502, 0.819, 24.256], [6.68, 3.65, 15.529], [5.599, 5.618, 19.004], [3.636, 8.88, 21.044], [3.75, 1.965, 24.682], [0.252, 3.405, 23.156], [0.324, 2.662, 19.23], [2.6, 4.059, 16.968], [1.998, 4.816, 22.674], [9.148, 1.446, 19.026], [3.753, 8.654, 23.154], [2.002, 2.29, 22.865], [5.501, 7.542, 22.871], [1.998, 10.065, 22.669], [2.229, 5.148, 20.547], [8.865, 4.936, 20.606], [0.248, 10.024, 24.622], [0.252, 7.217, 24.682], [7.072, 6.071, 20.349], [0.549, 1.023, 20.455], [0.251, 8.654, 23.152], [6.75, 1.494, 17.582], [7.251, 3.41, 23.159], [9.091, 10.435, 20.461], [7.252, 7.218, 24.685], [3.752, 3.406, 23.156], [0.258, 3.873, 20.947], [7.889, 10.5, 16.871], [0.252, 1.965, 24.681], [8.999, 6.071, 24.26], [5.503, 2.292, 22.87], [7.439, 3.529, 21.021], [8.036, 7.609, 19.344], [5.502, 6.07, 24.26], [9.001, 2.294, 22.868], [0.25, 4.775, 24.628], [6.332, 0.128, 15.544], [5.56, 2.065, 15.909], [9.055, 3.873, 18.873], [2.001, 7.539, 22.867], [2.55, 2.303, 18.944], [7.25, 8.659, 23.156], [10.173, 2.488, 15.911], [8.502, 9.479, 18.602], [8.748, 7.56, 15.014], [4.277, 5.491, 17.322], [6.933, 6.702, 17.871], [3.679, 2.276, 19.967], [4.502, 7.461, 15.383], [4.9, 9.307, 14.541], [6.594, 4.132, 18.174], [2.46, 9.972, 18.578], [9.461, 3.89, 15.893], [2.184, 6.515, 13.14], [2.051, 2.538, 13.416], [8.378, 8.763, 15.866], [3.431, 7.936, 17.703], [0.278, 2.12, 14.593], [0.962, 5.6, 14.413], [7.768, 6.387, 15.251], [3.655, 9.496, 17.727], [4.629, 2.22, 14.039], [5.473, 10.076, 20.534], [3.338, 3.464, 20.957], [10.141, 7.052, 15.293], [0.71, 2.624, 17.089]]}, "structure_after_r2SCAN": {"cell_angstrom": [10.5, 10.5, 30.0], "elements": "O Si O O O O O O O O O O O Si Si Si O O Si Si O O O O Si Si O Si Si O Si O Si O O O O Si O Si Si O O O Si O O O O O Si O O O O O O O Si O Si O Si O O Si Si Si Si O O O Hf O O Hf Hf O O O O O O O O O O O O Hf O O O Hf O Hf O O O O O O Hf O Hf O O Hf Hf Hf O O Hf O O O Hf Hf O O O O Hf O Hf Hf O Hf O Hf O Hf O O Hf Hf O O O Hf O O O Hf P O P O O P O Lu O O O O Lu O O O Lu O P O Lu O O O", "tags": "011001110001000011001101111100011001001110000010100101100001111000110011111211222221112122211112112122211122112122221122112121221122211222111212111111111111111111111111", "positions_angstrom": [[9.02, 7.674, 6.197], [8.523, 7.23, 12.185], [3.32, 7.064, 10.746], [6.569, 7.898, 8.806], [5.704, 0.952, 7.848], [3.409, 8.813, 12.556], [7.195, 6.424, 12.496], [2.655, 1.916, 9.55], [7.184, 9.766, 6.259], [5.627, 4.313, 5.63], [6.888, 3.154, 7.515], [0.836, 4.111, 12.441], [9.786, 10.264, 6.156], [10.114, 6.482, 6.535], [3.222, 9.884, 6.477], [6.782, 3.162, 5.887], [2.072, 6.452, 16.029], [4.155, 3.336, 16.672], [4.653, 4.762, 6.896], [9.652, 3.538, 6.171], [5.66, 5.95, 10.462], [0.989, 5.991, 10.472], [3.261, 10.345, 8.029], [5.236, 2.806, 9.838], [5.852, 5.708, 12.045], [2.427, 6.13, 9.816], [2.003, 10.046, 10.456], [3.403, 7.325, 16.342], [9.175, 4.836, 8.793], [6.327, 1.685, 5.396], [5.993, 0.391, 6.324], [7.071, 10.107, 10.301], [3.137, 10.15, 11.648], [0.166, 2.249, 6.03], [3.303, 5.57, 6.472], [9.729, 6.126, 12.329], [5.41, 5.811, 7.862], [2.508, 6.942, 6.889], [4.504, 10.451, 10.815], [5.211, 2.766, 12.456], [7.733, 8.835, 9.544], [2.224, 7.022, 8.481], [3.272, 8.268, 6.396], [9.987, 6.098, 8.127], [8.67, 9.215, 6.687], [1.891, 0.118, 5.855], [8.498, 7.97, 10.738], [4.352, 3.371, 7.733], [6.169, 1.581, 11.943], [10.084, 5.055, 5.724], [0.534, 0.724, 6.559], [9.655, 4.324, 10.261], [1.067, 7.062, 6.177], [2.865, 0.67, 12.849], [6.023, 4.144, 12.372], [8.748, 9.251, 8.309], [8.274, 3.358, 5.315], [9.363, 3.619, 7.754], [5.638, 2.512, 8.321], [3.724, 3.073, 11.695], [6.006, 10.503, 11.496], [4.609, 6.337, 12.839], [0.08, 5.049, 11.389], [4.597, 10.316, 5.756], [0.81, 0.624, 8.188], [6.348, 6.304, 9.062], [3.6, 3.131, 10.041], [3.318, 7.195, 12.363], [2.168, 0.381, 9.078], [7.698, 5.417, 9.057], [6.035, 9.612, 12.799], [3.04, 4.609, 9.657], [7.965, 5.034, 16.486], [9.115, 1.801, 16.11], [7.193, 9.524, 20.756], [1.824, 1.579, 24.023], [1.789, 10.656, 20.342], [2.168, 4.148, 14.97], [3.573, 7.978, 24.455], [3.573, 10.784, 24.396], [7.072, 10.786, 24.403], [7.075, 2.728, 24.454], [3.574, 5.535, 24.401], [7.033, 1.534, 20.335], [4.602, 10.445, 18.244], [1.483, 5.198, 18.581], [8.814, 5.582, 22.447], [3.352, 10.652, 16.08], [8.823, 8.303, 22.64], [8.823, 1.581, 24.026], [5.322, 10.83, 22.442], [8.663, 8.224, 13.484], [4.972, 3.184, 19.323], [7.102, 3.142, 19.13], [0.012, 9.752, 20.743], [1.824, 6.829, 24.028], [9.505, 7.294, 19.575], [3.44, 1.66, 20.523], [8.813, 10.83, 22.442], [3.743, 6.662, 19.853], [7.072, 5.537, 24.409], [5.323, 5.581, 22.446], [5.325, 1.58, 24.027], [6.908, 3.891, 15.384], [5.467, 6.466, 18.785], [3.455, 9.594, 20.82], [3.574, 2.726, 24.453], [0.075, 4.166, 22.928], [0.235, 3.359, 19.009], [2.642, 4.514, 16.86], [1.821, 5.577, 22.445], [8.991, 2.298, 18.997], [3.576, 9.415, 22.925], [1.825, 3.051, 22.636], [5.324, 8.302, 22.642], [1.821, 10.826, 22.44], [2.077, 5.884, 20.31], [8.764, 5.63, 20.328], [0.072, 10.785, 24.393], [0.075, 7.978, 24.453], [6.997, 6.719, 20.142], [0.465, 1.747, 20.235], [0.074, 9.414, 22.924], [6.742, 1.973, 17.449], [7.074, 4.171, 22.93], [8.959, 11.229, 20.3], [7.075, 7.979, 24.456], [3.575, 4.166, 22.927], [0.091, 4.575, 20.709], [7.81, 10.917, 16.671], [0.076, 2.726, 24.452], [8.822, 6.832, 24.031], [5.326, 3.053, 22.642], [7.336, 4.228, 20.771], [7.873, 8.38, 19.3], [5.325, 6.83, 24.031], [8.824, 3.054, 22.639], [0.073, 5.536, 24.399], [6.21, 0.491, 15.449], [5.601, 2.489, 15.789], [8.995, 4.65, 18.404], [1.824, 8.3, 22.638], [2.499, 2.983, 18.648], [7.073, 9.42, 22.928], [10.258, 2.752, 15.714], [8.46, 10.214, 18.496], [8.836, 7.916, 15.022], [4.161, 6.095, 17.162], [6.369, 8.045, 18.037], [3.549, 2.973, 19.753], [4.206, 7.989, 15.15], [4.57, 9.874, 14.363], [6.548, 4.961, 17.935], [2.095, 10.547, 18.319], [9.676, 4.193, 15.455], [1.999, 6.706, 13.04], [2.205, 2.689, 13.436], [8.514, 9.207, 15.754], [3.147, 8.519, 17.467], [0.46, 2.131, 14.549], [0.83, 5.749, 14.351], [7.855, 6.8, 15.508], [3.318, 10.094, 17.492], [4.625, 2.465, 13.942], [5.283, 10.732, 20.278], [3.168, 4.166, 20.708], [10.225, 7.401, 15.234], [0.668, 2.986, 16.958]]}, "run_times": ["melt and quench of 2 cells with the learned potential PET-MAD, 64 runs (168 atoms): 2,691 to 5,800 s each on 4 vCPUs (AMD EPYC, Intel Xeon).", "r²SCAN relaxation, 128 runs (168 atoms): 142 to 1,393 s each on 16 vCPUs (AMD EPYC, Intel Xeon).", "HSE06 single point, 4 runs (168 atoms): 432 to 876 s each on 16 vCPUs (AMD EPYC, Intel Xeon)."]}